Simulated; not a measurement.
{"material": "amorphous Si₆₄Ti₂₅Al₁₁ oxide", "nominal_atomic_percent": {"Al": 3.74, "O": 66.04, "Si": 21.73, "Ti": 8.49}, "how_its_cells_were_made": "The learned potential PET-MAD-S 1.6 cooled 6 melts of about 102 atoms (starting temperature 4200 to 4400 K) at 93 to 96 K/ps, with its pressure corrected to DFT's, to 45% of their starting temperature, and then to 300 K in a few ps. VASP, in r²SCAN+rVV10 without spin, then relaxed each glass's atoms and volume at 0 K. Springs kept the hot anions from pairing. So fast a quench leaves more disorder than a real glass has, and the composition may really crystallise or unmix.", "cell": "Number 2 of 6. One cell's values scatter about the glass's.", "atoms_in_the_cell": {"Al": 4, "O": 68, "Si": 22, "Ti": 9}, "structure": {"method": "A learned potential's quench, last relaxed in r²SCAN+rVV10 by our DFT code.", "cubic_cell_side_angstrom": 11.682, "positions_angstrom": {"Al": [[1.93, 11.38, 4.11], [0.61, 4.37, 10.01], [2.16, 11.52, 1.05], [5.18, 3.15, 7.68]], "O": [[9.31, 0.12, 6.62], [2.95, 3.07, 0.5], [0.83, 4.01, 1.89], [9.17, 7.4, 3.1], [2.92, 0.87, 4.88], [7.1, 5.16, 1.18], [4.46, 10.07, 8.98], [1.49, 10.57, 9.71], [11.6, 7.51, 8.19], [7.03, 11.19, 5.33], [9.84, 9.31, 1.07], [5.22, 4.36, 11.23], [9.45, 7.61, 9.6], [4.07, 5.86, 4.54], [4.45, 9.36, 1.29], [2.3, 9.95, 4.99], [0.27, 11.55, 3.78], [11.37, 5.8, 10.23], [9.07, 6.61, 0.37], [9.58, 4.1, 1.0], [4.67, 1.95, 6.61], [2.66, 9.01, 7.34], [0.03, 0.95, 8.16], [5.08, 10.23, 3.76], [0.1, 8.39, 10.65], [4.7, 4.93, 2.15], [7.02, 9.21, 8.57], [5.69, 3.71, 4.3], [2.84, 10.85, 2.6], [10.8, 10.86, 10.87], [6.0, 9.0, 10.95], [6.42, 11.41, 9.92], [8.86, 0.64, 9.33], [3.48, 8.15, 3.3], [2.04, 2.2, 6.94], [7.9, 1.92, 5.35], [8.48, 3.94, 3.42], [6.78, 8.34, 1.82], [4.86, 2.78, 9.36], [2.09, 7.34, 5.4], [6.91, 8.65, 4.8], [9.28, 0.02, 4.01], [6.51, 6.1, 3.69], [2.42, 4.67, 9.96], [10.67, 2.12, 3.27], [6.98, 3.54, 8.28], [0.48, 3.12, 11.22], [1.35, 1.33, 1.42], [1.2, 10.16, 0.59], [0.4, 3.54, 8.51], [10.59, 9.96, 8.24], [10.34, 0.13, 1.65], [2.26, 1.74, 9.46], [8.35, 11.3, 0.03], [7.98, 4.6, 10.56], [7.26, 6.31, 8.19], [7.22, 1.94, 10.94], [5.06, 9.82, 6.36], [3.31, 0.06, 11.36], [11.04, 5.1, 3.54], [5.14, 6.86, 0.42], [7.8, 4.78, 6.1], [0.17, 8.99, 6.11], [9.34, 8.13, 6.9], [5.28, 4.8, 7.11], [1.93, 6.02, 3.14], [3.27, 11.6, 7.44], [11.66, 6.69, 1.59]], "Si": [[2.89, 6.86, 4.1], [9.83, 10.82, 0.51], [10.84, 8.64, 7.31], [10.61, 0.51, 3.2], [1.11, 2.16, 8.26], [6.86, 4.99, 7.38], [0.48, 9.95, 10.87], [1.77, 8.81, 5.97], [0.56, 5.5, 2.52], [8.5, 5.09, 0.34], [8.4, 0.38, 5.31], [5.53, 5.35, 0.83], [5.21, 5.12, 3.69], [1.35, 2.84, 0.84], [6.01, 9.89, 9.61], [3.88, 10.06, 7.4], [3.24, 1.27, 6.37], [6.03, 9.98, 5.06], [11.07, 7.26, 9.71], [3.93, 9.62, 2.8], [7.75, 0.47, 10.48], [5.61, 8.39, 0.7]], "Ti": [[6.65, 3.44, 10.16], [2.89, 11.66, 9.69], [7.4, 7.62, 3.38], [3.5, 3.47, 10.53], [10.12, 3.74, 2.73], [7.45, 3.56, 4.78], [8.23, 7.84, 8.31], [10.05, 7.57, 1.53], [10.16, 0.03, 8.19]]}}, "density": {"method": "The volume that VASP's r²SCAN+rVV10 gave after the learned potential's quench.", "known_error": "It was 4% from the measured density (root mean square) in 45 oxide glasses and dense films.", "g_per_cm3": 2.34}, "thermal_conductivity": {"method": "Calculated by the harmonic theory of Allen and Feldman, in r²SCAN+rVV10 without spin, by our plane-wave PAW DFT code. That relaxed the cell's atoms again at its volume, to 0.003 eV/Å, and found its force constants by perturbation theory, at 500 eV and Γ. They were interpolated to 4×4×4 wavevectors, with the long-ranged forces of the Born charges. A mode's diffusivity sums its couplings to the others by the heat flux, and we gave that sum's delta function a Gaussian's standard deviation of 1.4 meV, which is four spacings of the lower half of the modes. The modes have Bose–Einstein statistics, and the structure is frozen at every temperature. Anharmonicity, the long free paths of sound waves, any electrons' heat and a film's interfaces are left out.", "known_error": "It usually reads low, and it failed its check on films. For about 55 bulk oxide glasses at room temperature, it gave a median 0.8 of the measured value, and 0.65 to 1.1 for eight in ten. About a quarter of those were measured as diffusivities, which we multiplied by our own heat capacities. For 19 oxide and nitride films the median was 0.8 too, but that range was 0.5 to 1.6, and it predicted the changes between one laboratory's films no better than assuming none. In–Zn and In–Ga–Zn oxides read 0.45 to 0.75, and no oxide of Hf or Zr could be checked. Other temperatures are nearly unchecked, and the cold values can be much lower still, as Si₃N₄'s was at 100 K.", "at_300_k_w_per_m_k": 0.815, "along_x_y_and_z_at_300_k_w_per_m_k": [0.84, 0.859, 0.745], "by_temperature_w_per_m_k": {"100 K": 0.44, "150 K": 0.588, "200 K": 0.688, "250 K": 0.76, "300 K": 0.815, "400 K": 0.89, "500 K": 0.937, "600 K": 0.968}}, "dielectric_response": {"method": "Perturbation theory in r²SCAN+rVV10 by our DFT code, on a shifted 2×2×2 mesh, with the ions' part from the harmonic modes at Γ. One soft mode can dominate that part in a cell.", "known_error": "These weren't themselves checked against measurements. In 356 oxide cells both constants were a median 2% above those of a method in VASP, whose static constant erred by about 25% against measured oxides. That one was 1.6 to 1.8 times too high for five of nine films with much La or Zr, and only 0.4 to 0.6 of the four highest measured constants, those of Nb₂O₅, SrTa₂O₆, LaLuO₃ and a bismuth borate.", "electronic_dielectric_constant": 2.49, "static_dielectric_constant": 5.52, "mean_born_charges_e": {"Al": 2.67, "O": -1.76, "Si": 3.43, "Ti": 3.71}}, "run_times": ["r²SCAN+rVV10 relaxation, perturbation theory with a field and Allen–Feldman sums in our DFT code (103 atoms): 925 s on 16 vCPUs (AMD EPYC)."]}